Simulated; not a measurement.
{"formula": "Ta2N3", "space_group": "Pnma", "property": "dilute substitutional solute", "of": {"solute": "Sc", "on_the_site_of": "Ta"}, "method": {"name": "r²SCAN supercell, relaxed in a fixed cell and corrected for its strain", "program": "dft", "known_error": "In pure non-magnetic metals, plain r²SCAN missed 22 measured heats of solution by 0.13 eV on average and up to 0.5, 32 changes of volume by 0.6 Å³ and up to 3.8, with transition metals' the worst, and 18 bindings with a vacancy by 0.07 eV and up to 0.2, and all three heats at saturation were 0.3 to 0.7 eV too high; no compound was checked."}, "notes": ["One atom of Sc took the place of one of Ta in a supercell of 80 atoms that repeats every 10.1 Å, and the atoms were relaxed in the fixed cell. Each of two unlike sites was calculated.", "An element's sites are numbered in the order in which the structure lists them.", "The values leave out spin–orbit coupling."], "caution": "Some of these results are doubtful; see the notes after them.", "structure": {"cell": {"a": 8.19, "b": 2.981, "c": 8.148}, "sites": [["Ta", "4c", 0.021, 0.25, 0.1869], ["Ta", "4c", 0.1938, 0.25, 0.5051], ["N", "4c", 0.121, 0.25, 0.9515], ["N", "4c", 0.2802, 0.25, 0.1998], ["N", "4c", 0.4535, 0.25, 0.8747]], "relaxed_in": "r²SCAN", "starting_structure": "a calculated one from the Materials Cloud three-dimensional crystals database, as copied in the data set Massive Atomic Diversity"}, "values": {"replaces": "Ta", "site": ["Ta", "4c", 0.1938, 0.25, 0.5051], "heat_of_solution_from_its_element_eV": -2.8, "chemical_potential_of_the_replaced_atom_for_that_heat_from_its_element_eV": -1.7, "heat_of_solution_at_saturation_eV": 0.93, "change_of_volume_Å3_per_solute_atom": 1.4}, "ground_state": {"method": "r²SCAN", "program": "dft", "energy_above_hull_meV_per_atom": 55, "magnetic_order": "none"}, "notes_on_the_results": {"notes": ["Another defect let the crystal relax to a form that is 3 meV per atom lower, so the crystal may be unstable, though in a metal so small a gain may come from the sampling of k-points.", "Its heat of solution on Ta2 is −2.80 eV, counted from hcp Sc (space group P6_3/mmc, ferromagnetic in r²SCAN, unlike the real metal; the moments lower that metal by about 40 meV per Sc atom), so dissolving it gives off heat. By these energies the host lies above a mixture of other phases, and so can't grow in equilibrium. The conditions that those would set stand in for its growth, with a chemical potential, counted from the element at 0 K, of −1.70 eV for Ta. Those conditions are richer in its gas than 1 bar at 1000 K, so that limit isn't kept here. The heat would be −2.50 eV on Ta1. At saturation the heat on Ta2 is 0.93 eV, with chemical potentials, counted from the elements at 0 K, of −3.73 eV for Sc and −1.70 eV for Ta, in equilibrium with solid TaN from the Materials Project, solid Ta₃N₅ from the Materials Project and solid ScTaN₂ from the Materials Project. The higher the heat at saturation, the less dissolves there. The other elements' sites weren't calculated, and may be cheaper. The host lies 55 meV per atom above its competing phases of other formulas, and is taken as level with them for the chemical potentials, which is a convention: setting them by the host and some of those phases could move a heat by many times that much.", "With the Sc on Ta2, relaxing moves the nearest atoms: 8 N by 0.06 Å outwards on average. The Sc ends 0.05 Å off the site, and as nearest neighbours has 8 N at 2.22 to 2.66 Å. By the cell's stress and the host's bulk modulus, each atom of Sc would swell the crystal by 1.4 Å³, or 15% of a mean atom's volume. The solute is set against the supercell relaxed without it, which lies 0.15 eV under the undistorted crystal. The Sc has next to no moment.", "On Ta1 the Sc would change the volume by +1.2 Å³, and has 7 N at 2.17 to 2.25 Å.", "No site between the atoms was calculated. Each cell was relaxed again after the Sc had been pushed 0.3 Å off its place, so that no symmetry could hold it. That gained no more than 0.02 eV. A lower form may still have been missed. Zero-point motion and the entropy of vibrations are left out."]}, "run_times": {"this_property": ["Choice of a supercell: 3 s on 16 vCPUs (AMD EPYC).", "r²SCAN single point (20 atoms, 768 k-points): 20 s on 16 vCPUs (AMD EPYC).", "r²SCAN single point, 2 runs (20 atoms, 768 k-points): 88 to 94 s each on 4 vCPUs (Intel Xeon).", "r²SCAN single point, 6 runs (80 atoms): from 74 s (3×3×3 k-mesh, spin-polarised) to 8.3 min (192 k-points) on 16 vCPUs (Intel Xeon), summing to 22 min.", "r²SCAN relaxation in a fixed cell, 6 runs (80 atoms, 3×3×3 k-mesh): from 55 s (7 steps) to 2.8 min (8 steps) on 16 vCPUs (Intel Xeon), summing to 11 min.", "Together these used 8.9 vCPU-hours.", "Its runs, timed or not, include those on the perfect crystal, but not any shared ones behind its elements' energies and its competing phases."]}}